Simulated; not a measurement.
{"formula": "YPt2Ga", "space_group": "P6_3/mmc", "property": "relaxed structure and formation energy", "method": {"name": "r²SCAN", "program": "our DFT code", "known_error": "On alloys and other crystals with few anions or none in our tests, it missed measured formation enthalpies by 0.05 eV per atom and volumes by 1.5% on average. Its competing phases and elements may have used any of our builds. Put on one zero, their energies agreed within 0.13 meV per atom in nine of ten, but about one magnetic run in fifty ended in another state."}, "notes": ["A learned potential took the relaxation's first steps, and DFT finished it. No distortion of lower symmetry was looked for, except any that an order of spins or orbitals brings, so the crystal may be unstable against one.", "The values with spin–orbit coupling rest on a further run, with no atom moved. All the others leave it out. In our tests on six compounds, our DFT code and VASP differed by 0.01 eV per atom on average in the coupling's effect on the formation energy.", "The hull is built from a list of measured and predicted phases of these elements, in the same method. Most of those were relaxed by a learned potential and then loosely by DFT, which in a few left the potential's cell as it was.", "In our tests the cohesive energies of 22 transition metals missed by 0.4 eV per atom on average, and a compound carries its elements' errors in proportion.", "The states at the Fermi level are averaged over about 0.1 eV.", "The formation energy is relative to hcp Y (ferromagnetic in r²SCAN, unlike the real metal; the moments lower that metal by about 40 meV per Y atom), fcc Pt and α-Ga."], "structure": {"cell": {"a": 4.347, "c": 9.117}, "sites": [["Y", "2c", "1/3", "2/3", 0.25], ["Pt", "4f", "1/3", "2/3", 0.5827], ["Ga", "2a", 0, 0, 0]], "relaxed_in": "r²SCAN", "before_relaxation": {"source": "a calculated one from the Alexandria database", "space_group": "P6_3/mmc", "cell": {"a": 4.391, "c": 9.135}, "sites": [["Y", "2c", "1/3", "2/3", 0.25], ["Pt", "4f", "1/3", "2/3", 0.5839], ["Ga", "2a", 0, 0, 0]]}}, "values": {"formation_energy_eV_per_atom": -1.134, "energy_above_hull_meV_per_atom": 19, "cohesive_energy_eV_per_atom": 5.71, "band_gap_eV": 0.0, "states_at_fermi_level_per_eV_per_atom": 0.49, "unenhanced_sommerfeld_coefficient_mJ_per_K2_per_mol_of_atoms": 1.16, "density_g_per_cm3": 12.21, "volume_Å3_per_atom": 18.65, "magnetic_order": "none", "formation_energy_with_spin_orbit_eV_per_atom": -1.102, "band_gap_with_spin_orbit_eV": 0.0, "states_at_fermi_level_with_spin_orbit_per_eV_per_atom": 0.51, "dimensions_of_bonding": 3, "is_polar": false, "nearest_neighbours_Å": {"Pt–Ga": 2.62, "Y–Pt": 2.94}, "neighbours": {"Y": "8 Pt (6 at 2.94 and 2 at 3.03 Å) and 6 Ga at 3.39 Å", "Pt": "3 Ga at 2.62 Å, 4 Pt (3 at 2.93 and 1 at 3.05 Å) and 4 Y (3 at 2.94 and 1 at 3.03 Å)", "Ga": "6 Pt at 2.62 Å and 6 Y at 3.39 Å"}, "lowest_mixture_of_other_formulas": [{"formula": "Y6Pt13Ga4", "space_group": "Im-3m", "share_of_atoms": 0.575, "formation_energy_eV_per_atom": -1.173}, {"formula": "Y4Pt7Ga6", "space_group": "Im-3m", "share_of_atoms": 0.425, "formation_energy_eV_per_atom": -1.127, "structure_is_from": "our own calculations"}], "energy_above_that_mixture_meV_per_atom": 19}, "notes_on_the_results": {"notes": ["Another structure of this formula, one built by analogy with a form of YPd₂Ga, in space group Pnma, lies 4 meV per atom below the crystal, which counts as a tie, and its volume is about 3% smaller.", "The relaxed crystal is itself among the listed phases, one built by analogy with a form of YPt₂In.", "No lower state came from starting with parallel or opposed spins."]}, "run_times": {"relaxation_and_ground_state": ["The learned potential PET-MAD, first guess at the structure, which DFT may not use (8 atoms): 15 s on 4 vCPUs (AMD EPYC).", "Our DFT code, r²SCAN single point, 8 runs: from 7 s (8 atoms, 256 k-points, light settings) to 31 s (16 atoms, 128 k-points, spin-polarised, light settings) on 4 vCPUs (AMD EPYC), summing to 2.0 min.", "Our DFT code, r²SCAN single point, 2 runs (16 atoms, 128 k-points, spin-polarised, light settings): 13 to 14 s each on 16 vCPUs (AMD EPYC).", "Our DFT code, r²SCAN relaxation (8 atoms, 324 k-points, 5 steps): 18 s on 4 vCPUs (AMD EPYC).", "Our DFT code, r²SCAN single point with band energies (8 atoms, 405 k-points, bands at 147 k-points): 20 s on 4 vCPUs (AMD EPYC).", "Our DFT code, r²SCAN single point with density of states (8 atoms, 196 k-points, 1,568-point k-mesh for the density of states): 19 s on 4 vCPUs (AMD EPYC).", "Our DFT code, r²SCAN+SOC single point with density of states (8 atoms, 196 k-points, 1,568-point k-mesh for the density of states): 15 s on 16 vCPUs (AMD EPYC).", "Together these used 24 vCPU-minutes."]}}